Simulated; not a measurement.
{"material": "amorphous SiO₂/largely crystalline HfO₂ with an oxide layer of 50% La and 50% Na, at 10.9×10¹⁴ cations/cm²", "family": "thinner and thicker dipole layers between amorphous silica and largely crystalline hafnia", "design": {"dopant": "Na", "codopant": "La", "share": 50, "cations": 12}, "added_cations_1e14_per_cm2": {"La": 5.44, "Na": 5.44}, "method": "Learned potentials made this structure. NEP89 quenched the two films, and PET-MAD relaxed them, and then, with every mass set to 25 u, melted the middle of the stack at 5000 K, held it at 3200 K for 4.5 ps, cooled it to 1400 K in 9 ps and then to 100 K, and relaxed it. r²SCAN at 500 eV (PAW, Γ point, dipole correction) then relaxed it for up to 12 steps, towards 0.12 eV/Å. Atoms tagged 0 stayed where the potentials put them, and those tagged 2 moved as one body. The undoped stacks' and crystalline oxides' values were calculated beforehand in the DFT code, with the same PAW files. A threshold shift is the vacuum step of a blank, which is the same stack with a layer of HfO₂, less this stack's. The blank's layer has as many cations as this one. What HSE06 adds to the blank is taken from a blank with eight. No cell was tested for whether bonds still join the silica to the hafnia.", "check_against_measurements": "At this dose the method failed its check. With La, Al and Y, mean shifts from the blank were 0.37 V off, where predicting no shift gives 0.29, though the three came out in the measured order. From the stack with no layer, which wasn't the check's zero, they were 0.20 V off. The measured values were interpolated or scaled from other doses, and the other elements and quantities are unchecked at this one. Measured with La alone, in other stacks: −55 mV for each 10¹⁴/cm² (Suarez-Segovia et al., IEEE Electron Device Letters), and −0.35 V from a cap of unknown dose (Sato et al., VLSI Symposium 2008). No measured shift was compared for Na.", "limits": "There is no silicon channel, gate metal or fixed charge, and the layer was put at the interface by hand. The potentials have no explicit long-range electrostatics. PET-MAD's energies favour large dipoles more than r²SCAN's do, so it probably exaggerates differences between layers. The slab's free faces can set its gap. The melt's height is fixed by an assumed volume for each oxide, which the added thickness mostly repeats.", "note": "This is one small glass. Its step scatters from glass to glass by 0.6 to 1.2 V, depending on the layer, so only the mean of many is a prediction. A state's shares are as the DFT code divides it among the atoms, and another division would give other shares.", "zero_of_the_shifts": "The blank only adds HfO₂ to HfO₂, which should shift nothing, yet its vacuum step lies 0.41 ± 0.05 V from that of the stack with no layer, for an unknown cause. So the zero of these shifts is unsure by about that much, and those from the blank were mostly more negative than the measured ones.", "threshold_shift_of_all_cells_V": {"mean": -1.613, "standard_error": 0.081, "cells": 126, "mean_from_the_stack_with_no_layer": -1.198}, "r2SCAN": {"vacuum_step_hafnia_less_silica_eV": 0.897, "slab_gap_eV": 3.293, "highest_filled_state_shares": {"O": 0.95, "Si": 0.0, "Hf": 0.05, "Na": 0.0, "La": 0.0}, "lowest_empty_state_shares": {"O": 0.66, "Si": 0.2, "Hf": 0.0, "Na": 0.1, "La": 0.04}, "threshold_shift_V": -2.367, "largest_force_left_eV_per_angstrom": 0.067, "dopants": {"La": {"effective_coordination_number": 5.27, "oxygen_bond_angstrom": 2.423, "share_of_its_oxygens_on_Si": 0.5, "share_of_its_oxygens_on_Hf": 0.57}, "Na": {"effective_coordination_number": 3.79, "oxygen_bond_angstrom": 2.347, "share_of_its_oxygens_on_Si": 0.73, "share_of_its_oxygens_on_Hf": 0.32}}, "Si_O_Si_bridges": 39, "oxygens_on_one_Si": 18, "O_O_bonds": 0}, "structure_from_the_learned_potentials": {"cell_angstrom": [10.5, 10.5, 30.0], "elements": "O O O O O Si Si O Si Si Si O Si Si O O O Si O Si Si O O Si Si Si O O O O O Si O O O O O O O O Si O O O Si O O O O O O O O Si O O O Si Si O Si Si Si O Si O Si O O O O O Hf O O O Hf O Hf O O O O O O O Hf O O O Hf Hf O O O O Hf O O O O O O Hf Hf O Hf O Hf O O Hf O O Hf Hf O O Hf O Hf O Hf O Hf O Hf O O Hf O Hf O O Hf O O O O O O O Hf Hf O Na O O La O La O La Na Na O La O O O Na La Na O Na O O La", "tags": "101011000000111100101101001100010011001110100001010111001011010010110110211222221212112212212221212111111112222111222112211211122212121221211211111111111111111111111111", "positions_angstrom": [[9.473, 7.309, 9.973], [6.463, 9.793, 5.326], [8.46, 6.393, 12.144], [7.145, 3.904, 5.707], [7.616, 4.745, 14.008], [9.317, 0.755, 9.055], [5.062, 9.721, 6.164], [4.737, 3.018, 6.25], [2.286, 0.317, 6.244], [1.471, 7.931, 7.513], [6.609, 5.971, 8.599], [3.157, 4.156, 7.98], [3.324, 5.927, 11.702], [8.643, 6.091, 10.598], [1.27, 8.176, 9.123], [4.371, 7.023, 11.137], [5.326, 6.929, 8.225], [5.747, 4.28, 6.442], [2.434, 8.466, 14.974], [3.699, 2.698, 7.44], [0.079, 8.51, 10.229], [4.989, 1.877, 11.084], [3.79, 0.089, 5.608], [7.24, 3.17, 14.294], [8.681, 3.822, 6.275], [6.807, 9.943, 8.593], [9.85, 9.961, 9.836], [6.455, 9.125, 9.903], [4.597, 8.189, 6.054], [6.177, 4.528, 7.992], [0.676, 4.201, 8.619], [3.703, 1.635, 10.084], [8.748, 3.639, 7.895], [8.982, 10.395, 5.387], [3.912, 4.641, 12.443], [7.039, 5.992, 10.145], [1.889, 9.407, 6.955], [8.011, 6.479, 7.878], [9.744, 2.143, 9.822], [7.668, 0.819, 8.998], [2.197, 4.205, 9.336], [4.516, 2.015, 8.659], [6.151, 10.413, 12.653], [9.978, 0.842, 7.603], [9.97, 1.032, 5.987], [5.452, 10.163, 7.703], [8.366, 7.775, 5.564], [2.53, 2.825, 10.146], [2.732, 6.909, 7.26], [4.785, 7.833, 13.993], [0.962, 0.732, 5.379], [6.618, 2.492, 12.922], [3.047, 0.236, 10.305], [3.296, 7.268, 14.274], [9.45, 2.54, 5.628], [2.49, 1.681, 7.117], [7.836, 9.142, 17.19], [7.912, 9.303, 5.905], [9.363, 9.056, 17.796], [7.536, 7.45, 14.157], [9.066, 6.73, 6.619], [8.406, 6.141, 13.773], [4.341, 6.862, 6.915], [4.889, 5.607, 6.01], [5.438, 1.364, 12.584], [9.337, 5.275, 5.937], [9.772, 3.636, 9.153], [0.01, 8.932, 16.651], [0.046, 7.358, 6.949], [2.386, 5.445, 10.364], [9.216, 4.613, 10.313], [7.828, 9.237, 7.539], [9.563, 9.401, 23.134], [6.931, 6.023, 20.787], [7.019, 9.588, 20.345], [0.176, 0.651, 22.855], [6.895, 7.65, 24.225], [5.743, 2.4, 24.664], [4.304, 2.399, 23.145], [2.935, 9.392, 24.607], [9.621, 10.386, 18.7], [0.491, 5.901, 24.67], [1.886, 1.174, 19.006], [5.744, 5.904, 24.664], [9.066, 4.613, 18.722], [8.997, 2.424, 20.857], [6.896, 4.151, 24.23], [2.934, 5.895, 24.618], [9.433, 5.954, 20.956], [0.177, 4.149, 22.858], [9.561, 2.401, 23.137], [7.999, 7.761, 20.479], [2.898, 0.649, 22.659], [5.424, 4.149, 22.848], [2.935, 2.391, 24.623], [4.136, 9.303, 21.096], [9.562, 5.901, 23.133], [3.827, 4.467, 18.916], [0.492, 2.398, 24.674], [1.175, 3.062, 14.14], [6.2, 3.112, 15.513], [8.586, 2.331, 14.637], [4.171, 5.871, 21.01], [3.203, 5.602, 17.325], [0.1, 1.752, 15.019], [9.386, 7.674, 18.812], [1.339, 2.577, 17.767], [5.425, 7.647, 22.839], [4.306, 5.897, 23.144], [2.901, 7.637, 22.659], [8.182, 2.404, 24.602], [5.492, 5.795, 19.326], [7.207, 1.052, 18.688], [1.251, 6.164, 17.529], [1.644, 7.646, 24.244], [1.642, 4.146, 24.25], [8.151, 4.151, 22.645], [9.388, 9.304, 21.091], [2.948, 7.702, 20.504], [8.151, 0.655, 22.645], [6.892, 0.651, 24.228], [6.563, 3.983, 19.312], [3.162, 0.511, 20.408], [8.183, 9.401, 24.595], [0.112, 5.856, 19.146], [10.383, 0.204, 13.783], [8.536, 0.478, 20.312], [2.899, 4.138, 22.666], [0.493, 9.398, 24.671], [4.308, 9.397, 23.136], [4.375, 0.216, 18.879], [1.644, 0.647, 24.246], [3.686, 2.432, 20.973], [0.179, 7.651, 22.85], [2.762, 4.26, 20.553], [5.744, 9.401, 24.658], [8.183, 5.904, 24.597], [1.962, 9.214, 19.722], [8.153, 7.648, 22.643], [3.672, 7.172, 18.682], [1.621, 6.131, 20.497], [5.422, 0.651, 22.843], [8.133, 4.329, 20.524], [6.105, 9.813, 18.486], [5.35, 5.669, 17.239], [8.34, 0.732, 12.914], [2.488, 6.767, 12.912], [1.601, 1.073, 16.266], [0.232, 8.458, 14.207], [9.851, 6.245, 14.407], [6.174, 8.1, 12.063], [4.185, 1.44, 13.576], [3.449, 3.498, 14.389], [1.403, 0.363, 11.87], [0.482, 4.886, 15.652], [5.039, 9.26, 16.779], [2.336, 9.613, 17.459], [10.077, 2.737, 16.847], [0.531, 8.65, 11.73], [2.527, 3.767, 16.664], [6.533, 2.79, 9.659], [7.638, 2.948, 17.474], [4.439, 10.034, 14.724], [1.143, 3.908, 19.354], [3.759, 8.728, 9.704], [6.43, 7.641, 18.893], [3.372, 5.988, 15.286], [6.276, 7.475, 16.202]]}, "structure_after_r2SCAN": {"cell_angstrom": [10.5, 10.5, 30.0], "elements": "O O O O O Si Si O Si Si Si O Si Si O O O Si O Si Si O O Si Si Si O O O O O Si O O O O O O O O Si O O O Si O O O O O O O O Si O O O Si Si O Si Si Si O Si O Si O O O O O Hf O O O Hf O Hf O O O O O O O Hf O O O Hf Hf O O O O Hf O O O O O O Hf Hf O Hf O Hf O O Hf O O Hf Hf O O Hf O Hf O Hf O Hf O Hf O O Hf O Hf O O Hf O O O O O O O Hf Hf O Na O O La O La O La Na Na O La O O O Na La Na O Na O O La", "tags": "101011000000111100101101001100010011001110100001010111001011010010110110211222221212112212212221212111111112222111222112211211122212121221211211111111111111111111111111", "positions_angstrom": [[9.493, 7.3, 9.92], [6.463, 9.793, 5.326], [8.495, 6.455, 12.113], [7.145, 3.904, 5.707], [7.558, 4.785, 13.893], [9.307, 0.759, 9.054], [5.062, 9.721, 6.164], [4.737, 3.018, 6.25], [2.286, 0.317, 6.244], [1.471, 7.931, 7.513], [6.609, 5.971, 8.599], [3.157, 4.156, 7.98], [3.327, 5.942, 11.655], [8.657, 6.106, 10.582], [1.274, 8.195, 9.113], [4.386, 7.018, 11.076], [5.326, 6.929, 8.225], [5.747, 4.28, 6.442], [2.378, 8.529, 14.854], [3.699, 2.698, 7.44], [0.071, 8.514, 10.214], [4.956, 1.832, 11.051], [3.79, 0.089, 5.608], [7.189, 3.214, 14.206], [8.681, 3.822, 6.275], [6.807, 9.943, 8.593], [9.818, 9.945, 9.8], [6.464, 9.125, 9.895], [4.597, 8.189, 6.054], [6.177, 4.528, 7.992], [0.676, 4.201, 8.619], [3.67, 1.625, 10.064], [8.748, 3.639, 7.895], [8.982, 10.395, 5.387], [3.906, 4.651, 12.391], [7.052, 5.99, 10.136], [1.889, 9.407, 6.955], [8.011, 6.479, 7.878], [9.742, 2.145, 9.813], [7.659, 0.831, 8.971], [2.194, 4.212, 9.329], [4.516, 2.015, 8.659], [6.104, 10.419, 12.648], [9.978, 0.842, 7.603], [9.97, 1.032, 5.987], [5.452, 10.163, 7.703], [8.366, 7.775, 5.564], [2.521, 2.829, 10.128], [2.732, 6.909, 7.26], [4.733, 7.839, 13.943], [0.962, 0.732, 5.379], [6.581, 2.508, 12.842], [2.974, 0.238, 10.245], [3.225, 7.3, 14.193], [9.45, 2.54, 5.628], [2.49, 1.681, 7.117], [7.746, 9.23, 17.107], [7.912, 9.303, 5.905], [9.269, 9.136, 17.725], [7.525, 7.486, 14.117], [9.066, 6.73, 6.619], [8.381, 6.168, 13.734], [4.341, 6.862, 6.915], [4.889, 5.607, 6.01], [5.396, 1.371, 12.564], [9.337, 5.275, 5.937], [9.773, 3.641, 9.159], [-0.079, 9.011, 16.582], [0.046, 7.358, 6.949], [2.381, 5.465, 10.324], [9.217, 4.619, 10.312], [7.828, 9.237, 7.539], [9.435, 9.467, 23.043], [6.816, 6.085, 20.702], [6.905, 9.641, 20.265], [0.048, 0.717, 22.764], [6.767, 7.716, 24.134], [5.616, 2.467, 24.574], [4.176, 2.465, 23.054], [2.807, 9.458, 24.516], [9.512, 10.469, 18.621], [0.363, 5.967, 24.58], [1.781, 1.219, 18.928], [5.616, 5.97, 24.574], [8.955, 4.678, 18.614], [8.876, 2.494, 20.755], [6.768, 4.217, 24.14], [2.806, 5.962, 24.528], [9.318, 6.016, 20.854], [0.049, 4.215, 22.767], [9.433, 2.467, 23.046], [7.895, 7.823, 20.398], [2.77, 0.715, 22.569], [5.296, 4.215, 22.758], [2.807, 2.457, 24.532], [4.016, 9.361, 21.0], [9.434, 5.967, 23.042], [3.717, 4.546, 18.838], [0.364, 2.464, 24.583], [1.142, 3.08, 14.029], [6.134, 3.167, 15.409], [8.534, 2.39, 14.559], [4.053, 5.943, 20.916], [3.098, 5.679, 17.26], [0.054, 1.808, 14.945], [9.284, 7.748, 18.715], [1.257, 2.626, 17.699], [5.297, 7.713, 22.748], [4.179, 5.963, 23.053], [2.773, 7.703, 22.568], [8.055, 2.471, 24.512], [5.391, 5.861, 19.245], [7.087, 1.114, 18.621], [1.14, 6.236, 17.433], [1.516, 7.712, 24.153], [1.514, 4.212, 24.159], [8.024, 4.217, 22.555], [9.267, 9.359, 20.994], [2.818, 7.765, 20.426], [8.023, 0.721, 22.554], [6.764, 0.718, 24.137], [6.466, 4.055, 19.208], [3.048, 0.579, 20.337], [8.055, 9.468, 24.504], [0.003, 5.918, 19.048], [10.302, 0.232, 13.745], [8.417, 0.544, 20.237], [2.771, 4.205, 22.575], [0.365, 9.465, 24.581], [4.18, 9.463, 23.046], [4.257, 0.278, 18.798], [1.516, 0.713, 24.155], [3.565, 2.501, 20.877], [0.052, 7.718, 22.759], [2.644, 4.334, 20.468], [5.616, 9.467, 24.567], [8.056, 5.971, 24.506], [1.844, 9.274, 19.637], [8.026, 7.715, 22.552], [3.55, 7.254, 18.588], [1.495, 6.191, 20.406], [5.294, 0.717, 22.752], [8.023, 4.4, 20.434], [5.996, 9.882, 18.425], [5.245, 5.737, 17.149], [8.254, 0.705, 12.973], [2.466, 6.794, 12.812], [1.552, 1.14, 16.174], [0.139, 8.498, 14.227], [9.81, 6.246, 14.398], [6.15, 8.103, 12.074], [4.13, 1.466, 13.532], [3.405, 3.531, 14.373], [1.376, 0.366, 11.905], [0.458, 4.902, 15.595], [4.934, 9.323, 16.706], [2.315, 9.683, 17.408], [10.012, 2.79, 16.751], [0.499, 8.67, 11.714], [2.444, 3.827, 16.599], [6.514, 2.79, 9.723], [7.562, 2.998, 17.398], [4.327, 10.055, 14.655], [1.033, 3.966, 19.258], [3.74, 8.736, 9.737], [6.329, 7.701, 18.792], [3.239, 6.028, 15.207], [6.204, 7.546, 16.17]]}, "run_times": ["melt and quench of 2 cells with the learned potential PET-MAD, 64 runs (168 atoms): 3,001 to 10,819 s each on 4 vCPUs (AMD EPYC, Intel Xeon).", "r²SCAN relaxation, 126 runs (168 atoms): 140 to 1,086 s each on 16 vCPUs (AMD EPYC, Intel Xeon).", "HSE06 single point, 4 runs (168 atoms): 629 to 934 s each on 16 vCPUs (AMD EPYC, Intel Xeon)."]}